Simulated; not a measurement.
{"formula": "Sr2CaZn2", "space_group": "P4/mbm", "property": "plasma frequency and Fermi velocity", "method": {"name": "r²SCAN", "program": "The DFT code and BoltzTraP2 26.3.1", "known_error": "In our tests on 28 metals, its plasma frequencies missed the measured ones by 13% in the median and were mostly too high, most of all in the magnets Fe and FeSn, at 1.7 and 2.6 times the measured."}, "notes": ["BoltzTraP2 interpolated the bands from 1056 irreducible k-points. The sums over the Fermi surface are at 300 K, without spin–orbit coupling. The plasma frequency is Drude's, unscreened. All electrons are taken to have one mean free path λ, which isn't calculated. Correlations that make electrons heavier are left out."], "values": {"plasma_frequency_eV": 3.35, "rms_fermi_velocity_1e5_m_per_s": 3.8, "resistivity_times_mean_free_path_1e-16_ohm_m2": 17.8, "lowest_plasma_frequency_eV": 3.33, "highest_plasma_frequency_eV": 3.41, "resistivity_times_mean_free_path_along_best_axis_1e-16_ohm_m2": 17.3, "resistivity_times_mean_free_path_along_worst_axis_1e-16_ohm_m2": 18.1}, "structure": {"cell": {"a": 8.282, "c": 4.854}, "sites": [["Sr", "4g", 0.1739, 0.6739, 0], ["Ca", "2b", 0, 0, 0.5], ["Zn", "4h", 0.3883, 0.8883, 0.5]], "relaxed_in": "r²SCAN", "starting_structure": "a calculated one from the Alexandria database"}, "ground_state": {"method": "r²SCAN", "program": "dft", "energy_above_hull_meV_per_atom": 44, "magnetic_order": "none"}, "notes_on_the_results": {"notes": ["The plasma frequency is 3.33 eV in the ab plane and 3.41 along c, with a root mean square of 3.35. On their own k-mesh, these sums have 0.99 states per eV and atom at the Fermi level.", "The resistivity times λ is 18.1 × 10⁻¹⁶ Ω m² in the ab plane and 17.3 along c, with a harmonic mean of 17.8."]}, "run_times": {"this_property": ["r²SCAN single point with band energies (10 atoms, 128 k-points, bands at 36 k-points): 20 s on 4 vCPUs (AMD EPYC).", "r²SCAN single point with band energies, 8 runs (10 atoms, 128 k-points): from 10 s (bands at 175 k-points) to 36 s (bands at 1,056 k-points) on 16 vCPUs (AMD EPYC), summing to 2.6 min.", "BoltzTraP2, band interpolation and Boltzmann transport, 5 runs (10 atoms, 9 bands): from 2 s (36 irreducible k-points) to 8 s (1,056 irreducible k-points) on 4 vCPUs (Intel Xeon), summing to 18 s.", "Together these used 44 vCPU-minutes."]}}